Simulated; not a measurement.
{"formula": "NaTmGeO4", "space_group": "Pnma", "property": "infrared spectrum", "method": {"name": "r²SCAN, from the harmonic vibrations at Γ and the Born charges", "program": "our DFT code", "known_error": "In our tests of r²SCAN on 200 measured infrared and Raman lines of 41 crystals, half of the frequencies were within 1.6% and nine in ten within 7%, soft ones worst, but no intensity was compared with a measurement; none of those tests used our PAW files with 4f in the core."}, "notes": ["By symmetry, the optical modes are 11Ag + 7B1g + 11B2g + 7B3g, seen in Raman spectra alone; 13B1u + 9B2u + 13B3u, seen in infrared spectra alone; and 10Au, seen in neither.", "Only a few kinds of bond are examined in naming a mode's motion, so it may also stretch others.", "The lines are at their harmonic, transverse frequencies. Stability away from Γ wasn't calculated. Intensities are areas, averaged over directions and for a mole of the formula as it's written. A relative one has the largest as 100, and is null where symmetry forbids the line. Brackets give the direction of the field that is absorbed. Only the main shares of the kinetic energy are given.", "The remaining notes are on the crystal's structure and ground state.", "Tm is calculated as trivalent, with its 4f electrons held in the core, so their moment and levels are left out. Its PAW file is pslibrary's, regenerated with an added f projector that was set by agreement with VASP.", "Tm's empty 4f level may really lie below the conduction band, and narrow the gap.", "The gap in r²SCAN is usually too narrow, unless a real 4f level lies inside it."], "structure": {"cell": {"a": 11.272, "b": 6.344, "c": 5.231}, "sites": [["Na", "4a", 0, 0, 0], ["Tm", "4c", 0.2233, 0.25, 0.4951], ["Ge", "4c", 0.4022, 0.25, 0.0535], ["O", "4c", 0.0468, 0.25, 0.3279], ["O", "4c", 0.3888, 0.25, 0.7248], ["O", "8d", 0.1752, 0.5402, 0.7091]], "relaxed_in": "r²SCAN", "starting_structure": "a calculated one from the Materials Project"}, "values": {"infrared_active_lines": 35, "strongest_line_cm-1": 650, "its_intensity_km_per_mol": 524, "total_intensity_km_per_mol": 3902, "highest_polar_longitudinal_frequency_cm-1": 863, "lines": [{"frequency_cm-1": 63, "symmetry": "B3g", "relative_intensity": null, "raman_active": true, "kinetic_energy": "Tm 76%"}, {"frequency_cm-1": 70, "symmetry": "Ag", "relative_intensity": null, "raman_active": true, "kinetic_energy": "Tm 72%"}, {"frequency_cm-1": 86, "symmetry": "Au", "relative_intensity": null, "raman_active": false, "kinetic_energy": "Na 37%, Tm 34%, Ge 19%"}, {"frequency_cm-1": 107, "symmetry": "B1g", "relative_intensity": null, "raman_active": true, "kinetic_energy": "Tm 55%, Ge 34%"}, {"frequency_cm-1": 110, "symmetry": "B2u (∥ b)", "relative_intensity": 2, "raman_active": false, "kinetic_energy": "Na 80%"}, {"frequency_cm-1": 112, "symmetry": "Ag", "relative_intensity": null, "raman_active": true, "kinetic_energy": "Tm 71%, Ge 20%"}, {"frequency_cm-1": 112, "symmetry": "B2g", "relative_intensity": null, "raman_active": true, "kinetic_energy": "Tm 75%, Ge 16%"}, {"frequency_cm-1": 117, "symmetry": "B3u (∥ a)", "relative_intensity": 0, "raman_active": false, "kinetic_energy": "Ge 38%, Tm 35%, O 16%"}, {"frequency_cm-1": 124, "symmetry": "Au", "relative_intensity": null, "raman_active": false, "kinetic_energy": "Na 58%, Ge 21%"}, {"frequency_cm-1": 126, "symmetry": "B1u (∥ c)", "relative_intensity": 0, "raman_active": false, "kinetic_energy": "Tm 84%"}, {"frequency_cm-1": 136, "symmetry": "B2g", "relative_intensity": null, "raman_active": true, "kinetic_energy": "Tm 66%, O 20%"}, {"frequency_cm-1": 139, "symmetry": "Au", "relative_intensity": null, "raman_active": false, "kinetic_energy": "O 38%, Tm 28%, Na 19%"}, {"frequency_cm-1": 140, "symmetry": "B3u (∥ a)", "relative_intensity": 0, "raman_active": false, "kinetic_energy": "Tm 55%, Na 21%"}, {"frequency_cm-1": 154, "symmetry": "B2u (∥ b)", "relative_intensity": 15, "raman_active": false, "kinetic_energy": "Tm 31%, Na 26%, Ge 23%"}, {"frequency_cm-1": 159, "symmetry": "B1u (∥ c)", "relative_intensity": 4, "raman_active": false, "kinetic_energy": "Tm 42%, Ge 25%, Na 20%"}, {"frequency_cm-1": 161, "symmetry": "B3g", "relative_intensity": null, "raman_active": true, "kinetic_energy": "O 62%, Ge 32%"}, {"frequency_cm-1": 167, "symmetry": "B1g", "relative_intensity": null, "raman_active": true, "kinetic_energy": "O 73%, Ge 20%", "motion": "turns GeO₄ groups"}, {"frequency_cm-1": 168, "symmetry": "B3u (∥ a)", "relative_intensity": 9, "raman_active": false, "kinetic_energy": "Na 88%"}, {"frequency_cm-1": 171, "symmetry": "B1u (∥ c)", "relative_intensity": 0, "raman_active": false, "kinetic_energy": "Na 96%"}, {"frequency_cm-1": 176, "symmetry": "B1g", "relative_intensity": null, "raman_active": true, "kinetic_energy": "O 55%, Tm 31%"}, {"frequency_cm-1": 178, "symmetry": "Ag", "relative_intensity": null, "raman_active": true, "kinetic_energy": "Ge 38%, O 36%, Tm 26%", "motion": "shifts GeO₄ groups"}, {"frequency_cm-1": 184, "symmetry": "B3g", "relative_intensity": null, "raman_active": true, "kinetic_energy": "O 62%, Ge 23%, Tm 15%"}, {"frequency_cm-1": 190, "symmetry": "B2g", "relative_intensity": null, "raman_active": true, "kinetic_energy": "Ge 52%, O 28%, Tm 20%", "motion": "shifts GeO₄ groups"}, {"frequency_cm-1": 200, "symmetry": "B1u (∥ c)", "relative_intensity": 0, "raman_active": false, "kinetic_energy": "Ge 62%, O 25%", "motion": "shifts GeO₄ groups"}, {"frequency_cm-1": 201, "symmetry": "Au", "relative_intensity": null, "raman_active": false, "kinetic_energy": "Na 57%, O 38%"}, {"frequency_cm-1": 202, "symmetry": "B2u (∥ b)", "relative_intensity": 0, "raman_active": false, "kinetic_energy": "Na 60%, O 29%"}, {"frequency_cm-1": 211, "symmetry": "B2u (∥ b)", "relative_intensity": 0, "raman_active": false, "kinetic_energy": "Na 49%, O 46%"}, {"frequency_cm-1": 215, "symmetry": "Ag", "relative_intensity": null, "raman_active": true, "kinetic_energy": "Ge 50%, Tm 25%, O 25%", "motion": "shifts GeO₄ groups"}, {"frequency_cm-1": 218, "symmetry": "Au", "relative_intensity": null, "raman_active": false, "kinetic_energy": "Na 59%, O 37%"}, {"frequency_cm-1": 228, "symmetry": "B2g", "relative_intensity": null, "raman_active": true, "kinetic_energy": "Ge 53%, Tm 26%, O 22%", "motion": "shifts GeO₄ groups"}, {"frequency_cm-1": 234, "symmetry": "B3u (∥ a)", "relative_intensity": 15, "raman_active": false, "kinetic_energy": "Tm 41%, Ge 24%, O 22%"}, {"frequency_cm-1": 245, "symmetry": "B1u (∥ c)", "relative_intensity": 26, "raman_active": false, "kinetic_energy": "Na 61%, O 24%"}, {"frequency_cm-1": 256, "symmetry": "B2u (∥ b)", "relative_intensity": 17, "raman_active": false, "kinetic_energy": "Na 68%, O 28%"}, {"frequency_cm-1": 258, "symmetry": "B3g", "relative_intensity": null, "raman_active": true, "kinetic_energy": "O 100%", "motion": "bends GeO₄ groups"}, {"frequency_cm-1": 260, "symmetry": "B3u (∥ a)", "relative_intensity": 3, "raman_active": false, "kinetic_energy": "Na 62%, Ge 18%"}, {"frequency_cm-1": 260, "symmetry": "Au", "relative_intensity": null, "raman_active": false, "kinetic_energy": "Na 61%, O 25%"}, {"frequency_cm-1": 276, "symmetry": "B3u (∥ a)", "relative_intensity": 14, "raman_active": false, "kinetic_energy": "Na 80%, O 18%"}, {"frequency_cm-1": 287, "symmetry": "B1u (∥ c)", "relative_intensity": 4, "raman_active": false, "kinetic_energy": "Na 87%"}, {"frequency_cm-1": 289, "symmetry": "B1g", "relative_intensity": null, "raman_active": true, "kinetic_energy": "O 98%", "motion": "bends GeO₄ groups"}, {"frequency_cm-1": 292, "symmetry": "B1u (∥ c)", "relative_intensity": 9, "raman_active": false, "kinetic_energy": "O 76%", "motion": "turns GeO₄ groups"}, {"frequency_cm-1": 296, "symmetry": "Ag", "relative_intensity": null, "raman_active": true, "kinetic_energy": "O 90%", "motion": "turns GeO₄ groups"}, {"frequency_cm-1": 300, "symmetry": "B2g", "relative_intensity": null, "raman_active": true, "kinetic_energy": "O 93%", "motion": "turns GeO₄ groups"}, {"frequency_cm-1": 301, "symmetry": "B2u (∥ b)", "relative_intensity": 19, "raman_active": false, "kinetic_energy": "O 93%"}, {"frequency_cm-1": 308, "symmetry": "B3u (∥ a)", "relative_intensity": 30, "raman_active": false, "kinetic_energy": "O 77%, Na 15%"}, {"frequency_cm-1": 316, "symmetry": "Au", "relative_intensity": null, "raman_active": false, "kinetic_energy": "O 79%, Ge 16%", "motion": "bends GeO₄ groups"}, {"frequency_cm-1": 321, "symmetry": "Au", "relative_intensity": null, "raman_active": false, "kinetic_energy": "O 82%"}, {"frequency_cm-1": 322, "symmetry": "B2u (∥ b)", "relative_intensity": 28, "raman_active": false, "kinetic_energy": "O 74%, Ge 21%", "motion": "bends GeO₄ groups"}, {"frequency_cm-1": 369, "symmetry": "B3g", "relative_intensity": null, "raman_active": true, "kinetic_energy": "O 93%", "motion": "stretches Tm–O"}, {"frequency_cm-1": 374, "symmetry": "Ag", "relative_intensity": null, "raman_active": true, "kinetic_energy": "O 94%", "motion": "bends GeO₄ groups"}, {"frequency_cm-1": 378, "symmetry": "B1g", "relative_intensity": null, "raman_active": true, "kinetic_energy": "O 82%", "motion": "stretches Tm–O"}, {"frequency_cm-1": 379, "symmetry": "B3u (∥ a)", "relative_intensity": 55, "raman_active": false, "kinetic_energy": "O 80%, Ge 17%", "motion": "bends GeO₄ groups"}, {"frequency_cm-1": 386, "symmetry": "B2g", "relative_intensity": null, "raman_active": true, "kinetic_energy": "O 93%", "motion": "bends GeO₄ groups"}, {"frequency_cm-1": 391, "symmetry": "B2u (∥ b)", "relative_intensity": 64, "raman_active": false, "kinetic_energy": "O 97%", "motion": "bends GeO₄ groups"}, {"frequency_cm-1": 402, "symmetry": "B1u (∥ c)", "relative_intensity": 29, "raman_active": false, "kinetic_energy": "O 87%", "motion": "bends GeO₄ groups"}, {"frequency_cm-1": 415, "symmetry": "Au", "relative_intensity": null, "raman_active": false, "kinetic_energy": "O 99%", "motion": "stretches Tm–O"}, {"frequency_cm-1": 416, "symmetry": "B3g", "relative_intensity": null, "raman_active": true, "kinetic_energy": "O 88%", "motion": "bends GeO₄ groups"}, {"frequency_cm-1": 417, "symmetry": "Ag", "relative_intensity": null, "raman_active": true, "kinetic_energy": "O 82%, Ge 17%", "motion": "bends GeO₄ groups"}, {"frequency_cm-1": 425, "symmetry": "B3u (∥ a)", "relative_intensity": 2, "raman_active": false, "kinetic_energy": "O 79%, Ge 17%", "motion": "bends GeO₄ groups"}, {"frequency_cm-1": 427, "symmetry": "B1u (∥ c)", "relative_intensity": 0, "raman_active": false, "kinetic_energy": "O 89%", "motion": "bends GeO₄ groups"}, {"frequency_cm-1": 433, "symmetry": "B1g", "relative_intensity": null, "raman_active": true, "kinetic_energy": "O 97%", "motion": "bends GeO₄ groups"}, {"frequency_cm-1": 451, "symmetry": "B2g", "relative_intensity": null, "raman_active": true, "kinetic_energy": "O 81%", "motion": "bends GeO₄ groups"}, {"frequency_cm-1": 465, "symmetry": "B1u (∥ c)", "relative_intensity": 68, "raman_active": false, "kinetic_energy": "O 83%, Ge 15%", "motion": "bends GeO₄ groups"}, {"frequency_cm-1": 471, "symmetry": "Ag", "relative_intensity": null, "raman_active": true, "kinetic_energy": "O 84%, Ge 16%", "motion": "bends GeO₄ groups"}, {"frequency_cm-1": 523, "symmetry": "B3u (∥ a)", "relative_intensity": 26, "raman_active": false, "kinetic_energy": "O 87%", "motion": "bends GeO₄ groups"}, {"frequency_cm-1": 550, "symmetry": "B2g", "relative_intensity": null, "raman_active": true, "kinetic_energy": "O 87%", "motion": "bends GeO₄ groups"}, {"frequency_cm-1": 650, "symmetry": "Au", "relative_intensity": null, "raman_active": false, "kinetic_energy": "O 84%, Ge 15%", "motion": "stretches Ge–O antisymmetrically"}, {"frequency_cm-1": 650, "symmetry": "B2u (∥ b)", "relative_intensity": 100, "raman_active": false, "kinetic_energy": "O 87%", "motion": "stretches Ge–O antisymmetrically"}, {"frequency_cm-1": 651, "symmetry": "B3g", "relative_intensity": null, "raman_active": true, "kinetic_energy": "O 86%", "motion": "stretches Ge–O antisymmetrically"}, {"frequency_cm-1": 651, "symmetry": "B1g", "relative_intensity": null, "raman_active": true, "kinetic_energy": "O 84%, Ge 16%", "motion": "stretches Ge–O antisymmetrically"}, {"frequency_cm-1": 711, "symmetry": "Ag", "relative_intensity": null, "raman_active": true, "kinetic_energy": "O 86%", "motion": "stretches Ge–O antisymmetrically"}, {"frequency_cm-1": 716, "symmetry": "B2g", "relative_intensity": null, "raman_active": true, "kinetic_energy": "O 85%, Ge 15%", "motion": "stretches Ge–O antisymmetrically"}, {"frequency_cm-1": 734, "symmetry": "B1u (∥ c)", "relative_intensity": 17, "raman_active": false, "kinetic_energy": "O 89%", "motion": "stretches Ge–O"}, {"frequency_cm-1": 735, "symmetry": "B3u (∥ a)", "relative_intensity": 68, "raman_active": false, "kinetic_energy": "O 91%", "motion": "stretches Ge–O"}, {"frequency_cm-1": 765, "symmetry": "Ag", "relative_intensity": null, "raman_active": true, "kinetic_energy": "O 85%, Ge 15%", "motion": "stretches Ge–O antisymmetrically"}, {"frequency_cm-1": 773, "symmetry": "B3u (∥ a)", "relative_intensity": 45, "raman_active": false, "kinetic_energy": "O 85%, Ge 15%", "motion": "stretches Ge–O antisymmetrically"}, {"frequency_cm-1": 782, "symmetry": "B1u (∥ c)", "relative_intensity": 57, "raman_active": false, "kinetic_energy": "O 92%", "motion": "stretches Ge–O"}, {"frequency_cm-1": 785, "symmetry": "B2g", "relative_intensity": null, "raman_active": true, "kinetic_energy": "O 98%", "motion": "stretches Ge–O"}, {"frequency_cm-1": 794, "symmetry": "Ag", "relative_intensity": null, "raman_active": true, "kinetic_energy": "O 96%", "motion": "stretches Ge–O"}, {"frequency_cm-1": 797, "symmetry": "B3u (∥ a)", "relative_intensity": 8, "raman_active": false, "kinetic_energy": "O 93%", "motion": "stretches Ge–O"}, {"frequency_cm-1": 807, "symmetry": "B2g", "relative_intensity": null, "raman_active": true, "kinetic_energy": "O 86%", "motion": "stretches Ge–O antisymmetrically"}, {"frequency_cm-1": 848, "symmetry": "B1u (∥ c)", "relative_intensity": 8, "raman_active": false, "kinetic_energy": "O 84%, Ge 16%", "motion": "stretches Ge–O antisymmetrically"}]}, "ground_state": {"method": "r²SCAN", "program": "our DFT code", "energy_above_hull_meV_per_atom": 0, "magnetic_order_without_4f_moments": "none"}, "notes_on_the_results": {"notes": ["The Born charges, as means over directions and each element's atoms, are 1.06 for Na, 3.71 for Tm, 3.08 for Ge and −1.96 for O. A line's dipole needn't follow from the mean Born charges, since their principal values run from −3.06 to −1.26 for O."]}, "run_times": {"this_property": ["Our DFT code, r²SCAN DFPT Γ-point phonons, permittivity and Born charges with their ground state (28 atoms, 24 k-points, 96-point k-mesh for the field's response in a reduced basis): 9.5 min on 16 vCPUs (AMD EPYC)."]}}